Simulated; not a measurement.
{"formula": "BaPd2In2", "space_group": "P4/nmm", "property": "plasma frequency and Fermi velocity", "method": {"name": "r²SCAN", "program": "The DFT code and BoltzTraP2 26.3.1", "known_error": "In our tests on 28 metals, its plasma frequencies missed the measured ones by 13% in the median and were mostly too high, most of all in the magnets Fe and FeSn, at 1.7 and 2.6 times the measured."}, "notes": ["BoltzTraP2 interpolated the bands from 93 irreducible k-points. The sums over the Fermi surface are at 300 K, without spin–orbit coupling. The plasma frequency is Drude's, unscreened. All electrons are taken to have one mean free path λ, which isn't calculated. Correlations that make electrons heavier are left out."], "values": {"plasma_frequency_eV": 4.21, "rms_fermi_velocity_1e5_m_per_s": 5.64, "resistivity_times_mean_free_path_1e-16_ohm_m2": 16.7, "lowest_plasma_frequency_eV": 3.0, "highest_plasma_frequency_eV": 4.7, "resistivity_times_mean_free_path_along_best_axis_1e-16_ohm_m2": 13.1, "resistivity_times_mean_free_path_along_worst_axis_1e-16_ohm_m2": 37.1}, "structure": {"origin_choice": 2, "cell": {"a": 4.838, "c": 10.575}, "sites": [["Ba", "2c", 0.25, 0.25, 0.237], ["Pd", "2a", 0.75, 0.25, 0], ["Pd", "2c", 0.25, 0.25, 0.6247], ["In", "2b", 0.75, 0.25, 0.5], ["In", "2c", 0.25, 0.25, 0.883]], "relaxed_in": "r²SCAN", "starting_structure": "a calculated one from the Alexandria database"}, "ground_state": {"method": "r²SCAN", "program": "dft", "energy_above_hull_meV_per_atom": 18, "magnetic_order": "none"}, "notes_on_the_results": {"notes": ["The plasma frequency is 4.70 eV in the ab plane and 3.00 along c, with a root mean square of 4.21. On their own k-mesh, these sums have 0.53 states per eV and atom at the Fermi level.", "The resistivity times λ is 13.1 × 10⁻¹⁶ Ω m² in the ab plane and 37.1 along c, with a harmonic mean of 16.7."]}, "run_times": {"this_property": ["r²SCAN single point with band energies (10 atoms, 192 k-points, bands at 40 k-points): 22 s on 4 vCPUs (AMD EPYC).", "r²SCAN single point with band energies, 2 runs (10 atoms, 192 k-points): 10 s (bands at 93 k-points) and 20 s (bands at 320 k-points) on 16 vCPUs (AMD EPYC).", "BoltzTraP2, band interpolation and Boltzmann transport, 2 runs (10 atoms, 8 bands): 4 s (93 irreducible k-points) and 5 s (40 irreducible k-points) on 4 vCPUs (AMD EPYC).", "Together these used 10 vCPU-minutes."]}}